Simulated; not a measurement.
{"formula": "MgF2", "space_group": "P4_2/mnm", "property": "the optical frequencies, with the atoms that move in each", "method": {"name": "lattice dynamics at Γ, starting from the crystal as relaxed in r²SCAN+D3", "program": "our DFT code", "run_in": "r²SCAN+D3", "as_run": ["Our DFT code calculated the vibrations at Γ by perturbation theory in r²SCAN+D3, for the relaxed crystal."], "in_general": "The harmonic frequencies at the zone centre of the primitive cell are calculated in the ground state's own method and magnetic order, for a metal or an insulator. They leave out the longitudinal shift, anharmonicity and the rest of the zone, so they can't show that a crystal is stable. Against 15 or more crystals' measurements, r²SCAN's and HSE06's highest frequency was typically 2 or 3% off, more if soft. Our DFT code gives the force constants, or VASP the forces on displaced atoms, from which our own scripts take them. The scripts impose the crystal's symmetry and the acoustic sum rule, and find the modes."}, "notes": ["Our DFT code calculated the vibrations at Γ by perturbation theory in r²SCAN+D3, for the relaxed crystal."], "structure": {"cell": {"a": 4.606, "c": 3.038}, "sites": [["Mg", "2a", 0, 0, 0], ["F", "4f", 0.3028, 0.3028, 0]], "relaxed_in": "r²SCAN+D3", "starting_structure": "a measured one from the Crystallography Open Database"}, "values": {"lowest_optical_vibration_at_Γ_in_cm⁻¹": 80, "highest_vibration_at_Γ_without_the_longitudinal_shift_in_cm⁻¹": 525}, "notes_on_the_results": {"notes": ["Optical vibrations at Γ in cm⁻¹, each with the element that has the largest share of its kinetic energy: 80 (100% F), 207 (55% Mg), 246 (×2, 72% F), 301 (100% F), 303 (×2, 100% F), 415 (61% Mg), 421 (100% F), 423 (×2, 99% Mg), 439 (55% F), 471 (×2, 66% F), 525 (100% F). In a polar crystal these are the transverse frequencies.", "Each element's frequency in cm⁻¹, if one of its atoms moved in every primitive cell, all in step, with the other atoms held, as a root mean square over sites and directions: Mg 354 and F 330. That leaves out the forces between an atom and its own copies, the nearest 3.0 Å away, so an atom that moved alone could be far faster. The root mean square of all the frequencies at Γ, with the three acoustic ones as zero, is 339 cm⁻¹."]}, "run_times": {"this_calculation": ["Our DFT code, r²SCAN+D3 DFPT Γ-point phonons with their ground state (6 atoms, 128 k-points): 29 s on 4 vCPUs (Intel Xeon)."]}}